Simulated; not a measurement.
{"formula": "Mg14HfSb", "space_group": "Amm2", "property": "Bader charges", "method": {"name": "r²SCAN, with Bader's analysis of an all-electron density by linearised augmented plane waves (LAPW), on the structure that was relaxed by PAW", "program": "The DFT code, after a first analysis in the DFT code", "known_error": "LAPW is used since a first analysis by PAW showed a very flat density between the atoms. There a small change of the density can create, remove or multiply the electrons outside the atoms, and the DFT code warns that even a small error or strain can change an atom's charge by over 1 e. We give no figure for LAPW's own error, and these values are for one functional, one volume and one k-mesh, and for its default basis. A larger basis can still change or remove a faint maximum."}, "notes": ["Sites are numbered by element in the order of the structure's list, and are given only where an element's atoms differ by 0.05 e or more.", "A Bader charge is not an oxidation state: in a salt it's usually smaller, and in an alloy it also counts how the atoms share the space.", "Our own script averages the atoms' charges, and gives any maximum of the density on a bond between two like atoms of a non-metal or metalloid to those atoms.", "Electrons between the atoms, as in an electride, count as an atom's unless the density has a maximum there.", "The values leave out spin–orbit coupling."], "caution": "The crystal's structure or ground state is in some doubt; see the notes after the results.", "structure": {"cell": {"a": 10.394, "b": 6.184, "c": 11.082}, "sites": [["Mg", "2a", 0, 0, 0.0001], ["Mg", "2a", 0, 0, 0.5], ["Mg", "4c", 0.2491, 0, 0.1633], ["Mg", "4c", 0.2501, 0, 0.6604], ["Mg", "4d", 0, 0.2503, 0.75], ["Mg", "4e", 0.5, 0.2478, 0.7496], ["Mg", "8f", 0.2488, 0.2453, 0.4126], ["Hf", "2b", 0.5, 0, 0.5005], ["Sb", "2b", 0.5, 0, -0.0004]], "relaxed_in": "r²SCAN", "starting_structure": "a calculated one from the Alexandria database"}, "values": {"mean_charges_e": {"Mg": 0.49, "Hf": -3.78, "Sb": -2.44}, "charges_of_unlike_sites_e": {"Mg1": 0.33, "Mg2": -0.82, "Mg3": -0.51, "Mg4": 0.87, "Mg5": 0.41, "Mg6": 1.17, "Mg7": 0.85}, "mean_basin_volumes_Å3": {"Mg": 17.3, "Hf": 62.5, "Sb": 45.7}, "electrons_outside_the_atoms_per_formula_unit": 0.58}, "ground_state": {"method": "r²SCAN", "program": "dft", "energy_above_hull_meV_per_atom": 92, "magnetic_order": "none"}, "notes_on_the_results": {"notes": ["The density has maxima away from the nuclei, whose 0.58 electrons per formula unit belong to no atom.", "The cell's one such maximum is faint: on the way to a nearby nucleus the density falls by only 0.24%. The charges of a formula unit's atoms add up to the electrons outside the atoms, and so depend on it too.", "Without the faint maxima, the charge of one of Mg's sites would be about 0.19 e lower, by a rough estimate that shares each maximum equally among its nearest atoms.", "A run by PAW on the same build, with a cutoff of 700 eV, has 0.56 electrons per formula unit outside the atoms, and the same charges within 0.04 e.", "The remaining notes are on the crystal's structure and ground state.", "Learned potentials relaxed some other structures of this formula and put them higher, and DFT didn't calculate them, so one may still be lower."]}, "run_times": {"this_property": ["r²SCAN single point with Bader charges (16 atoms, 847 k-points): 74 s on 16 vCPUs (Intel Xeon).", "r²SCAN all-electron LAPW single point with Bader charges (16 atoms, 847 k-points): 3.4 min on 16 vCPUs (Intel Xeon).", "r²SCAN single point with Bader charges (16 atoms, 847 k-points, 700 eV cutoff): 3.4 min on 4 vCPUs (Intel Xeon).", "Together these used 88 vCPU-minutes."]}}